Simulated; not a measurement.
{"material": "amorphous La₃₅Al₃₃Hf₃₂ oxide", "nominal_atomic_percent": {"Al": 12.41, "Hf": 12.03, "La": 13.16, "O": 62.41}, "how_its_cells_were_made": "The learned potential PET-MAD-S 1.6 cooled 6 melts of about 102 atoms (starting temperature 4000 to 4500 K) at 88 to 99 K/ps, with its pressure corrected to DFT's, to 45% of their starting temperature, and then to 300 K in a few ps. VASP, in r²SCAN+rVV10 without spin, then relaxed each glass's atoms and volume at 0 K. Springs kept the hot anions from pairing. So fast a quench leaves more disorder than a real glass has, and the composition may really crystallise or unmix.", "cell": "Number 3 of 6. One cell's values scatter about the glass's.", "atoms_in_the_cell": {"Al": 13, "Hf": 12, "La": 13, "O": 63}, "structure": {"method": "A learned potential's quench, last relaxed in r²SCAN+rVV10 by our DFT code.", "cubic_cell_side_angstrom": 11.135, "positions_angstrom": {"Al": [[3.08, 4.86, 2.2], [4.99, 9.55, 0.45], [1.96, 10.65, 5.22], [0.76, 10.06, 1.68], [4.4, 10.5, 6.25], [10.54, 9.0, 6.55], [7.91, 8.96, 8.8], [1.0, 3.45, 4.07], [1.87, 1.9, 6.59], [5.24, 9.15, 8.96], [0.33, 3.4, 1.41], [10.93, 6.01, 3.16], [4.95, 3.18, 0.49]], "Hf": [[10.81, 9.13, 9.55], [8.77, 10.06, 0.96], [2.28, 8.16, 7.65], [9.58, 8.43, 3.83], [5.8, 3.23, 3.75], [5.34, 3.29, 6.98], [7.0, 6.82, 2.81], [3.35, 5.32, 5.69], [8.23, 2.07, 1.34], [2.2, 7.5, 10.86], [10.49, 0.55, 4.1], [8.45, 4.21, 8.32]], "La": [[5.94, 6.03, 10.11], [3.13, 1.1, 2.3], [8.86, 3.91, 4.54], [10.5, 1.95, 9.69], [9.42, 6.37, 0.42], [6.94, 6.81, 6.2], [11.04, 5.79, 6.82], [7.76, 0.65, 6.64], [3.02, 8.14, 3.26], [2.37, 4.25, 9.46], [6.32, 0.97, 9.95], [6.16, 10.23, 3.32], [2.42, 0.38, 9.89]], "O": [[6.68, 5.33, 4.15], [1.98, 6.67, 6.28], [1.44, 10.67, 3.47], [9.29, 9.43, 7.82], [9.17, 6.24, 3.19], [9.24, 1.65, 5.16], [6.76, 10.25, 8.6], [1.19, 9.47, 6.31], [4.58, 10.47, 10.06], [0.04, 4.88, 4.47], [0.1, 11.02, 9.1], [8.3, 2.22, 8.5], [6.44, 4.65, 7.92], [6.56, 7.82, 8.48], [1.49, 0.34, 0.87], [6.03, 10.66, 5.69], [0.78, 0.93, 5.51], [8.24, 0.37, 2.47], [10.71, 9.72, 0.34], [3.54, 9.76, 4.87], [9.82, 3.03, 0.73], [8.79, 8.67, 10.28], [8.44, 8.34, 2.0], [4.09, 9.31, 7.59], [2.66, 6.65, 8.99], [7.07, 6.07, 0.99], [2.98, 5.74, 3.69], [5.47, 1.56, 7.84], [1.94, 8.74, 1.29], [10.29, 10.13, 2.65], [1.16, 3.01, 11.02], [5.3, 1.38, 3.28], [6.81, 2.8, 5.59], [4.43, 3.65, 5.12], [7.53, 8.22, 4.38], [9.92, 7.55, 5.7], [2.83, 5.91, 0.82], [1.69, 2.13, 8.31], [0.3, 7.66, 3.31], [4.74, 6.6, 6.0], [3.11, 0.63, 6.29], [8.28, 5.52, 9.75], [8.62, 0.68, 10.95], [10.49, 4.15, 8.49], [9.83, 10.06, 5.2], [1.95, 3.5, 2.54], [8.73, 5.14, 6.57], [3.61, 4.24, 7.46], [10.97, 2.42, 3.13], [4.54, 4.21, 10.31], [5.33, 7.9, 2.7], [0.27, 7.24, 10.56], [4.68, 8.11, 10.52], [4.2, 10.17, 1.89], [6.65, 2.76, 0.34], [6.66, 10.05, 0.67], [0.19, 7.9, 7.91], [0.03, 5.14, 1.68], [7.61, 3.18, 2.85], [1.79, 3.39, 5.61], [1.9, 9.14, 9.5], [4.08, 1.7, 0.2], [4.59, 3.9, 2.08]]}}, "density": {"method": "The volume that VASP's r²SCAN+rVV10 gave after the learned potential's quench.", "known_error": "It was 4% from the measured density (root mean square) in 45 oxide glasses and dense films.", "g_per_cm3": 6.38}, "thermal_conductivity": {"method": "Calculated by the harmonic theory of Allen and Feldman, in r²SCAN+rVV10 without spin, by our plane-wave PAW DFT code. That relaxed the cell's atoms again at its volume, to 0.003 eV/Å, and found its force constants by perturbation theory, at 500 eV and Γ. They were interpolated to 4×4×4 wavevectors, with the long-ranged forces of the Born charges. A mode's diffusivity sums its couplings to the others by the heat flux, and we gave that sum's delta function a Gaussian's standard deviation of 1.1 meV, which is four spacings of the lower half of the modes. The modes have Bose–Einstein statistics, and the structure is frozen at every temperature. Anharmonicity, the long free paths of sound waves, any electrons' heat and a film's interfaces are left out.", "known_error": "It usually reads low, and it failed its check on films. For about 55 bulk oxide glasses at room temperature, it gave a median 0.8 of the measured value, and 0.65 to 1.1 for eight in ten. About a quarter of those were measured as diffusivities, which we multiplied by our own heat capacities. For 19 oxide and nitride films the median was 0.8 too, but that range was 0.5 to 1.6, and it predicted the changes between one laboratory's films no better than assuming none. In–Zn and In–Ga–Zn oxides read 0.45 to 0.75, and no oxide of Hf or Zr could be checked. Other temperatures are nearly unchecked, and the cold values can be much lower still, as Si₃N₄'s was at 100 K.", "at_300_k_w_per_m_k": 0.752, "along_x_y_and_z_at_300_k_w_per_m_k": [0.802, 0.691, 0.762], "by_temperature_w_per_m_k": {"100 K": 0.37, "150 K": 0.512, "200 K": 0.618, "250 K": 0.696, "300 K": 0.752, "400 K": 0.822, "500 K": 0.861, "600 K": 0.885}}, "dielectric_response": {"method": "Perturbation theory in r²SCAN+rVV10 by our DFT code, on a shifted 2×2×2 mesh, with the ions' part from the harmonic modes at Γ. One soft mode can dominate that part in a cell.", "known_error": "These weren't themselves checked against measurements. In 356 oxide cells both constants were a median 2% above those of a method in VASP, whose static constant erred by about 25% against measured oxides. That one was 1.6 to 1.8 times too high for five of nine films with much La or Zr, and only 0.4 to 0.6 of the four highest measured constants, those of Nb₂O₅, SrTa₂O₆, LaLuO₃ and a bismuth borate.", "electronic_dielectric_constant": 3.77, "static_dielectric_constant": 16.6, "mean_born_charges_e": {"Al": 2.82, "Hf": 4.63, "La": 4.12, "O": -2.31}}, "run_times": ["r²SCAN+rVV10 relaxation, perturbation theory with a field and Allen–Feldman sums in our DFT code (101 atoms): 936 s on 16 vCPUs (AMD EPYC)."]}